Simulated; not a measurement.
{"formula": "ZnSn(BO3)2", "space_group": "R-3", "property": "lattice thermal conductivity", "of": {"temperature_K": 600}, "method": {"name": "the phonons' Boltzmann equation with three-phonon, four-phonon and isotope scattering, and wave-like tunnelling between branches, on forces from r²SCAN", "program": "The DFT code, phono3py 4.13 and FourPhonon 1.3, with our own scripts for the force constants", "known_error": "In our test of r²SCAN near 300 K on 44 crystals that are bonded in three dimensions, it lay typically 13% above single crystals' measured values and 50% above polycrystals', and one in ten was off by a factor of 2."}, "notes": ["The crystal is taken as perfectly ordered, and any mixing of its elements on one kind of site, as in a solid solution, would usually lower the conductivity, and greatly if their masses differ widely.", "The conductivity is a mean over directions, for the perfect lattice as it is at 0 K, whether or not that survives to this temperature.", "The force constants were fitted to the forces in 142 randomly displaced supercells, with Born charges found by perturbation theory with r²SCAN.", "The strongest bonds set the cubic forces' share, which says little of a loosely held atom.", "The carriers' medians are weighted by the heat that each mode carries, and that of the free path needn't be the product of the other two. These medians follow whichever modes still carry the heat, so more scattering can raise them.", "Branches are counted from the lowest at each wavevector.", "The phonons' mesh has 1,089 wavevectors, and a listed mode's share of the heat is that of all its equivalent wavevectors together. The modes nearest Γ also stand for the longer waves that the mesh misses, so their shares, and those of the lowest frequencies, depend on the mesh.", "Tunnelling between branches is in the conductivity, and is left out of the shares of the heat and of the medians.", "Wavevectors q are in the reciprocal axes of the conventional cell.", "The values leave out spin–orbit coupling.", "The remaining notes are on the crystal's structure and ground state.", "The gap in r²SCAN is typically 20 to 30% too narrow, by our tests."], "values": {"conductivity_W_per_m_K": 4.9, "conductivity_by_axis_W_per_m_K": {"a": 5.4, "b": 5.4, "c": 4.1}, "isotopically_pure_conductivity_W_per_m_K": 5.1, "conductivity_in_100_nm_grains_W_per_m_K": 3.9, "conductivity_by_axis_within_one_100_nm_grain_W_per_m_K": {"a": 4.4, "b": 4.4, "c": 3.0}, "frequency_below_which_heat_is_carried_in_100_nm_grains_cm-1": {"50%": 105, "90%": 327}, "percent_of_heat_by_the_lowest_three_branches_in_100_nm_grains": 73, "lattice_thermal_diffusivity_mm2_per_s": 1.4, "isochoric_heat_capacity_MJ_per_m3_K": 3.63, "heat_carriers": {"median_free_path_nm": 17, "median_speed_km_per_s": 3.7, "median_lifetime_ps": 4.0, "percent_of_heat_capacity_that_carries_half_the_heat": 0.92}, "frequency_below_which_heat_is_carried_cm-1": {"50%": 93, "90%": 288}, "percent_of_heat_by_frequency_cm-1": {"0 to 50": 19, "50 to 100": 34, "100 to 150": 25, "150 to 200": 5, "200 to 250": 3, "250 to 300": 3, "300 to 350": 2, "350 to 400": 2, "400 to 450": 2, "over 450": 4}, "percent_of_heat_by_branch": {"1": 21, "2": 30, "3": 28, "4": 2, "5": 2, "6": 2, "7 to 30": 15}, "modes_that_carry_the_most_heat": [{"branch": 3, "at": "q = (1/11, 0, 0)", "equivalent_wavevectors": 6, "frequency_cm-1": 60, "speed_km_per_s": 8.0, "lifetime_ps": 9.8, "percent_of_heat": 5.6}, {"branch": 2, "at": "q = (1/11, 0, 0)", "equivalent_wavevectors": 6, "frequency_cm-1": 34, "speed_km_per_s": 4.6, "lifetime_ps": 25, "percent_of_heat": 4.8}, {"branch": 2, "at": "q = (1/11, 0, 1/3)", "equivalent_wavevectors": 6, "frequency_cm-1": 41, "speed_km_per_s": 3.9, "lifetime_ps": 36, "percent_of_heat": 4.3}, {"branch": 3, "at": "q = (0, 0, 1/3)", "equivalent_wavevectors": 2, "frequency_cm-1": 47, "speed_km_per_s": 6.2, "lifetime_ps": 30, "percent_of_heat": 4.0}, {"branch": 3, "at": "q = (0, 1/11, 1/3)", "equivalent_wavevectors": 6, "frequency_cm-1": 70, "speed_km_per_s": 6.8, "lifetime_ps": 7.1, "percent_of_heat": 2.6}, {"branch": 1, "at": "q = (0, 1/11, 1/3)", "equivalent_wavevectors": 6, "frequency_cm-1": 42, "speed_km_per_s": 3.9, "lifetime_ps": 16, "percent_of_heat": 2.0}, {"branch": 3, "at": "q = (1/11, 0, 1/3)", "equivalent_wavevectors": 6, "frequency_cm-1": 74, "speed_km_per_s": 7.1, "lifetime_ps": 4.1, "percent_of_heat": 1.7}, {"branch": 3, "at": "q = (1/11, 1/11, 0)", "equivalent_wavevectors": 6, "frequency_cm-1": 102, "speed_km_per_s": 7.3, "lifetime_ps": 4.5, "percent_of_heat": 1.7}], "heat_capacity_weighted_anharmonic_linewidth_percent_of_frequency": 2.5, "cubic_forces_at_classical_thermal_displacements_percent_of_harmonic": 18, "four_phonon_percent_of_heat_carrying_phonons_scattering": 14, "tunnelling_percent_of_conductivity": 9}, "structure": {"cell": {"a": 4.727, "c": 14.937}, "sites": [["Zn", "3a", 0, 0, 0], ["Sn", "3b", 0, 0, 0.5], ["B", "6c", 0, 0, 0.2484], ["O", "18f", 0.0047, 0.2935, 0.2483]], "relaxed_in": "r²SCAN", "starting_structure": "a calculated one, made by putting other elements into a structure from the Materials Project or the Crystallography Open Database and relaxing it with the learned potential PET-OMat"}, "ground_state": {"method": "r²SCAN", "program": "dft", "energy_above_hull_meV_per_atom": 12, "magnetic_order": "none"}, "notes_on_the_results": {"notes": ["The conductivity would be 15% higher without four-phonon scattering, and 1% higher in the relaxation-time approximation.", "Our own correction for the longest sound waves, which phono3py's mesh samples poorly, gives 11% of the conductivity.", "The grains' walls are taken to scatter every phonon. The conductivity in grains includes 0.42 W/(m K) of tunnelling, which was calculated again with the walls' scattering added to the modes' widths. The values by axis within one grain include tunnelling.", "Tunnelling isn't calculated again for the mean values without four-phonon scattering and with one isotope of each element, but is held at 0.42 W/(m K).", "By the fitted force constants, the lowest optical mode at Γ is 168 cm⁻¹, moving the atoms mostly perpendicular to c, with 69% of its kinetic energy on Zn and 21% on Sn; and the lowest mode of the waves that double the cell, at q = (0, 0, 3/2), is 89 cm⁻¹, moving the atoms mostly perpendicular to c, with 61% of its kinetic energy on Sn and 32% on O. A mode can be low because its atoms are heavy, so these shares needn't show which atom is held most loosely.", "A separate calculation of its harmonic spectrum, by frozen waves, found no imaginary mode at its own wavevectors."]}, "run_times": {"this_property": ["Drawing of randomly displaced supercells: 2 s on 4 vCPUs (AMD EPYC).", "r²SCAN single point, 132 runs: from 6 s (30 atoms, 12 k-points) to 17 s (50 atoms, 9 k-points) on 4 vCPUs (AMD EPYC), summing to 26 min.", "r²SCAN single point, 14 runs (50 atoms, 12 k-points): 6 to 9 s each on 16 vCPUs (AMD EPYC), summing to 1.8 min.", "r²SCAN DFPT permittivity and Born charges with their ground state (10 atoms, 100 k-points, further k-points of its own for the field's response): 7 s on 16 vCPUs (AMD EPYC).", "phono3py and FourPhonon, phonon Boltzmann transport with three-phonon scattering and randomly sampled four-phonon processes, after a fit of force constants to given forces (10 atoms, 1,089 three-phonon q-points): 3.5 min on 16 vCPUs (Intel Xeon).", "Together these used 3.2 vCPU-hours."]}}